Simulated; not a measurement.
{"formula": "Na7Y2(P3O10)(P2O7)2", "space_group": "P2/c", "property": "orbital make-up of the electronic states", "method": {"name": "r²SCAN, with Löwdin's projections of the states", "program": "our DFT code", "known_error": "In our tests on 61 crystals, our DFT code and VASP agreed within 0.05 eV on a centre and 1 point on a share nine times in ten, but another choice of orbitals often changes a share by 10 to 60% of itself, and typically moves a centre by 0.1 eV, or by 0.3 for an early metal's d and 0.7 for a metal's p."}, "notes": ["Our DFT code projects the states on free atoms' orbitals, made orthogonal by Löwdin's method, and our own script averages over energy, so counts and shares are approximate.", "A shell's centre is the mean energy of the middle 80% of its filled states, over all its element's atoms, and its marks are the means around their 10% and 90% points. Its count includes its share of the bonds, so a formally empty shell has one too.", "What a shell has below the lowest energy that is counted, as in the 2s bands of N, O and F, is left out, so its count can be short.", "Energies are from the valence-band top, and states are counted down to −12 eV. A shell may have gaps between its marks, so its centre is a mean and needn't be a level. Weight in a distant band can pull a mark far out, and the centre too.", "The shares of the highest filled and the lowest empty state are means over any states that are degenerate with them. Those within 0.3 eV can differ, since a flatter band nearby can outweigh that state.", "The d shell of Y is wide enough to take in part of the neighbours' states, so its weight in the filled states can be too high.", "The remaining notes are on the crystal's structure and ground state.", "The gap in r²SCAN is typically 20 to 30% too narrow, by our tests."], "caution": "Some of these results are doubtful; see the notes after them.", "values": {"filled_shells": {"Y 4d": {"electrons_per_atom": 1.1, "centre_eV": -3.31, "lower_mark_eV": -6.0, "upper_mark_eV": -0.9}, "P 3p": {"electrons_per_atom": 1.1, "centre_eV": -5.0, "lower_mark_eV": -8.7, "upper_mark_eV": -2.4}, "O 2p": {"electrons_per_atom": 5.0, "centre_eV": -2.58, "lower_mark_eV": -6.0, "upper_mark_eV": -0.5}}, "shares_within_0.3_eV_of_the_valence_band_top_percent": {"O 2p": 98, "Y 4d": 1, "the rest": 1}, "shares_within_0.3_eV_of_the_conduction_band_bottom_percent": {"O 2p": 3, "Y 4d": 1, "the rest": 96}, "shares_of_the_highest_filled_state_percent": {"O 2p": 98, "the rest": 1}, "shares_of_the_lowest_empty_state_percent": {"O 2p": 1, "Y 4d": 1, "the rest": 98}}, "structure": {"cell": {"a": 16.144, "b": 5.385, "c": 12.29, "beta": 97.67}, "sites": [["Na", "2e", 0, 0.2205, 0.25], ["Na", "4g", 0.094, 0.3554, 0.9642], ["Na", "4g", 0.3642, 0.3369, 0.1105], ["Na", "4g", 0.4368, 0.2023, 0.485], ["Y", "4g", 0.2255, 0.1512, 0.3144], ["P", "2f", 0.5, 0.9217, 0.25], ["P", "4g", 0.1098, 0.3436, 0.6969], ["P", "4g", 0.2226, 0.1291, 0.5561], ["P", "4g", 0.37, 0.3655, 0.8433], ["O", "4g", 0.0349, 0.443, 0.624], ["O", "4g", 0.106, 0.0761, 0.7354], ["O", "4g", 0.1367, 0.4778, 0.2923], ["O", "4g", 0.1542, 0.0479, 0.4647], ["O", "4g", 0.1865, 0.3555, 0.6224], ["O", "4g", 0.2501, 0.0777, 0.1364], ["O", "4g", 0.2921, 0.2497, 0.5022], ["O", "4g", 0.2985, 0.1868, 0.8487], ["O", "4g", 0.3401, 0.3836, 0.296], ["O", "4g", 0.4226, 0.266, 0.747], ["O", "4g", 0.428, 0.3759, 0.9493], ["O", "4g", 0.4846, 0.0595, 0.1439]], "relaxed_in": "r²SCAN", "starting_structure": "a calculated one from the Materials Project"}, "ground_state": {"method": "r²SCAN", "program": "our DFT code", "energy_above_hull_meV_per_atom": 9, "magnetic_order": "none"}, "notes_on_the_results": {"notes": ["The rest of the states lies in shells that aren't named, such as most elements' outer s, or in no orbital, as between the atoms. At the conduction-band bottom it is so large that the named shells are a poor description. Most metals' empty p shells aren't projected on, so their neighbours' counts and shares take in part of that weight."]}, "run_times": {"this_property": ["Our DFT code, r²SCAN single point with density of states (80 atoms, 45 k-points, 220-point k-mesh for the density of states): 9.7 min on 16 vCPUs (Intel Xeon)."]}}